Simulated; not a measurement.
{"formula": "Hf8Pd3In", "space_group": "P4/mmm", "property": "electric field gradients and quadrupole couplings", "method": {"name": "r²SCAN", "program": "our DFT code", "known_error": "In our tests on 74 crystals, 83 quadrupole couplings of various elements lay typically 10% from the measured ones, and within 25% four times in five, though small ones can be far off."}, "notes": ["The gradients are for atoms at rest. Vzz is the tensor's principal value of largest size. A coupling is the size of eQVzz/h, for the isotope's tabulated quadrupole moment Q (Stone, IAEA, INDC(NDS)-0833, 2021). A site's number counts its element's sites in the structure's order.", "Spin–orbit coupling is left out, which can move the gradients at and beside Hf and In. In our tests it moved some heavy elements' by next to nothing, and Bi's in Bi₂Se₃ by over half."], "caution": "Some of these results are doubtful; see the notes after them.", "values": {"sites": {"Hf1": {"Vzz_1e21_V_per_m2": 6.87, "asymmetry": 0.0, "isotope": "177Hf", "quadrupole_coupling_size_MHz": 560, "highest_NQR_line_MHz": 120}, "Hf2": {"Vzz_1e21_V_per_m2": 5.22, "asymmetry": 0.0, "isotope": "177Hf", "quadrupole_coupling_size_MHz": 426, "highest_NQR_line_MHz": 91.2}, "Hf3": {"Vzz_1e21_V_per_m2": 7.26, "asymmetry": 0.0, "isotope": "177Hf", "quadrupole_coupling_size_MHz": 592, "highest_NQR_line_MHz": 127}, "Hf4": {"Vzz_1e21_V_per_m2": 14.4, "asymmetry": 0.0, "isotope": "177Hf", "quadrupole_coupling_size_MHz": 1175, "highest_NQR_line_MHz": 252}, "Pd1": {"Vzz_1e21_V_per_m2": -5.93, "asymmetry": 0.0, "isotope": "105Pd", "quadrupole_coupling_size_MHz": 94.6, "highest_NQR_line_MHz": 28.4}, "Pd2": {"Vzz_1e21_V_per_m2": -7.24, "asymmetry": 0.0, "isotope": "105Pd", "quadrupole_coupling_size_MHz": 116, "highest_NQR_line_MHz": 34.7}, "In": {"Vzz_1e21_V_per_m2": -5.85, "asymmetry": 0.0, "Vzz_axis": "along c", "isotope": "115In", "quadrupole_coupling_size_MHz": 109, "highest_NQR_line_MHz": 18.2}}}, "structure": {"cell": {"a": 3.266, "c": 22.487}, "sites": [["Hf", "2g", 0, 0, 0.165], ["Hf", "2g", 0, 0, 0.3181], ["Hf", "2h", 0.5, 0.5, 0.0763], ["Hf", "2h", 0.5, 0.5, 0.4079], ["Pd", "1a", 0, 0, 0], ["Pd", "2h", 0.5, 0.5, 0.2425], ["In", "1b", 0, 0, 0.5]], "relaxed_in": "r²SCAN", "starting_structure": "a guess, made by putting other elements into another crystal's structure, and relaxing or resizing it with learned potentials"}, "ground_state": {"method": "r²SCAN", "program": "our DFT code", "energy_above_hull_meV_per_atom": 0, "magnetic_order": "none"}, "notes_on_the_results": {"notes": ["By Löwdin's projections, In's p orbital along the axis of Vzz holds 0.91 electrons, and the two across it 0.78 each on average. These counts move charge from anions to cations, so they compare only between sites with like neighbours, and to about 0.03 electron. In our tests an imbalance of under 0.2 electron followed the gradient poorly.", "The gradient at Pd1 and Pd2 is what is left of large parts that cancel. In our repeats of gradients over 0.3 × 10²¹ V/m² that passed our other checks, our DFT code's and VASP's sizes differed by over a quarter at 3 of 36 sites of Pd and 12 of 55 of Pt.", "At Hf1, Hf2, Hf3, Hf4, Pd1 and Pd2, a coarser mesh of k-points may change the gradient by up to a quarter, or by 0.04 × 10²¹ V/m² where it is small."]}, "run_times": {"this_property": ["Our DFT code, r²SCAN single point with electric field gradients (12 atoms, 784 k-points): 20 s on 16 vCPUs (AMD EPYC).", "Our DFT code, r²SCAN single point with electric field gradients (12 atoms, 484 k-points): 58 s on 4 vCPUs (AMD EPYC).", "Our DFT code, r²SCAN single point (12 atoms, 484 k-points): 75 s on 4 vCPUs (AMD EPYC).", "Together these used 14 vCPU-minutes."]}}